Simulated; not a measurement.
{"material": "MoSe₂ on GeBi₂Te₄", "family": "stacked monolayers of unlike semiconductors", "design": {"first": "GeBi2Te4", "second": "MoSe2"}, "what": "The band offsets of one monolayer on another. The barrier for an electron is the second sheet's conduction edge less the first's, and for a hole the first's valence edge less the second's. Where a sheet's two faces are of different elements, the one named last faces the other sheet. A polar sheet's free structure may be given either way up. No sheet's stability was tested. Structures are Cartesian, in Å.", "method": "The programs are VASP 6.6.1 (our patched build r9) and our DFT code, both without spin polarisation. Each free sheet is relaxed in r²SCAN+rVV10 in VASP, within its structure type, after a rough relaxation in PBEsol. Its band edges against the vacuum are from HSE06 in VASP, plus a shift by spin–orbit coupling. Its r²SCAN edges, which are given for comparison, are also VASP's, without the coupling. For GeBi₂Te₄, the spin–orbit shift is the difference between HSE06's bands with and without the coupling, in our DFT code. That sheet's bands are then interpolated onto a finer k-mesh, with the help of r²SCAN's bands with the coupling, also from our DFT code. For MoSe₂, the spin–orbit shift is from r²SCAN in VASP. A slightly strained common cell gives the spacing, the binding and the dipole that joining makes, which is added to the offsets. The stack is relaxed in r²SCAN+rVV10 in VASP, with no dipole correction. Its binding and dipole are from single points in r²SCAN+rVV10 in our DFT code, with a dipole correction and without spin–orbit coupling. The common cell stands for a twisted or incommensurate stack, on which the spacing and binding depend. The sheets' mixing of states and screening of each other are left out, as are excitons, and an alloy is one ordered cell. The check against measurements used only VASP, with spin–orbit shifts from r²SCAN, so the steps in our DFT code are untested against measurement.", "check_against_measurements": {"summary": "No barrier for electrons was scored against a measurement in this family. Five between dichalcogenides of Mo, W or Pt were missed by 0.07 eV on average (Baranowski 2017, Li 2021, Catanzaro 2023, Zhao 2024, Zhang 2025). The one that was found for another sheet, from MoS₂ into BN, is converted from two measurements for holes that disagree (Xing 2020, Huberich 2026), and the calculation is 1.3 eV under their mean. The barrier for holes failed its check, mostly through doubtful measurements that it missed by up to 2.8 eV, as from WSe₂ into SnS₂ (Zribi 2019). It was 0.4 to 0.5 eV too small into BN from three dichalcogenides (Ulstrup 2019, Sushko 2020, Magorrian 2022), and 0.4 too large from MoSe₂ into PbI₂ (Xiao 2020). From WS₂ into GaS it is 0.97 eV, against 0.58 for stoichiometric GaS and 0.92 for a sulphur-poor film (Lu 2021). The least change below is a guess from those misses. No binding energy was checked.", "properties": {"barrier for electrons": {"bar": "unchecked", "least_change_taken_as_resolved": "0.6 eV"}}, "failed": {"barrier for holes": "an error in a change of 1.12 eV, against a bar of 0.35 and 1.07 for predicting no change, mostly through three doubtful measurements among nine"}}, "caution": "Some of these results are doubtful; see the notes after them.", "first": {"name": "GeBi2Te4", "formula": "GeBi2Te4", "structure_type": "seven planes, like GeBi₂Te₄", "edges_against_the_facing_vacuum_eV": {"r2SCAN": {"valence": -5.325, "conduction": -4.1}, "HSE06": {"valence": -5.469, "conduction": -4.064}, "HSE06_with_spin_orbit_shift": {"valence": -5.32, "conduction": -4.788}}, "edges_in_this_cell's_zone": ["0.39 Å⁻¹ from Γ", "Γ"], "gap_eV": 0.532, "least_direct_gap_eV": 0.641, "vacuum_rise_from_far_to_facing_side_eV": -0.0, "before_relaxing": {"symbols": ["Ge", "Te", "Te", "Bi", "Bi", "Te", "Te"], "cell": [[4.359044, 0.0, 0.0], [-2.179522, 3.775043, 0.0], [0.0, 0.0, 25.003277]], "positions": [[0.0, -0.0, 12.501639], [0.0, 2.516695, 10.839221], [2.179522, 1.258348, 14.164056], [2.179522, 1.258348, 8.738239], [0.0, 2.516695, 16.265038], [0.0, -0.0, 7.0], [0.0, -0.0, 18.003277]]}, "relaxed": {"symbols": ["Ge", "Te", "Te", "Bi", "Bi", "Te", "Te"], "cell": [[4.322099, 0.0, 0.0], [-2.161049, 3.743047, 0.0], [0.0, 0.0, 25.002492]], "positions": [[0.0, 0.0, 12.501247], [0.0, 2.495365, 10.846058], [2.161049, 1.247682, 14.156435], [2.161049, 1.247682, 8.742916], [-0.0, 2.495365, 16.259577], [0.0, 0.0, 7.000001], [0.0, 0.0, 18.002493]]}}, "second": {"name": "MoSe2", "formula": "MoSe2", "structure_type": "trigonal prisms, like MoS₂", "edges_against_the_facing_vacuum_eV": {"r2SCAN": {"valence": -5.551, "conduction": -3.987}, "HSE06": {"valence": -5.744, "conduction": -3.84}, "HSE06_with_spin_orbit_shift": {"valence": -5.643, "conduction": -3.849}}, "edges_in_this_cell's_zone": ["K", "K"], "gap_eV": 1.795, "least_direct_gap_eV": 1.795, "vacuum_rise_from_far_to_facing_side_eV": 0.0, "before_relaxing": {"symbols": ["Se", "Mo", "Se"], "cell": [[3.3536, 0.0, 0.0], [-1.6768, 2.904303, 0.0], [0.0, 0.0, 17.349461]], "positions": [[-0.0, 1.936202, 7.0], [0.0, 0.0, 8.674731], [-0.0, 1.936202, 10.349461]]}, "relaxed": {"symbols": ["Se", "Mo", "Se"], "cell": [[3.307754, 0.0, 0.0], [-1.653877, 2.864599, 0.0], [0.0, 0.0, 17.318361]], "positions": [[-0.0, 1.909733, 7.0], [-0.0, 0.0, 8.65918], [-0.0, 1.909733, 10.318361]]}}, "alignment": "type I, with both carriers lowest in GeBi₂Te₄", "barriers_from_first_into_second_eV": {"electron": 0.965, "hole": 0.298}, "stack": {"principal_strains": [[0.0062, 0.0062], [-0.0061, -0.0061]], "spacing_A": 3.582, "rigid_binding_meV_per_A2": 15.43, "rise_of_second_sheet_by_the_dipole_eV": 0.026, "before_relaxing": {"symbols": ["Ge", "Te", "Te", "Bi", "Bi", "Te", "Te", "Ge", "Te", "Te", "Bi", "Bi", "Te", "Te", "Ge", "Te", "Te", "Bi", "Bi", "Te", "Te", "Ge", "Te", "Te", "Bi", "Bi", "Te", "Te", "Se", "Mo", "Se", "Se", "Mo", "Se", "Se", "Mo", "Se", "Se", "Mo", "Se", "Se", "Mo", "Se", "Se", "Mo", "Se", "Se", "Mo", "Se"], "cell": [[8.698012, 0.0, 0.0], [-4.349005, 7.532699, 0.0], [0.0, 0.0, 31.749853]], "positions": [[0.0, 0.0, 12.501246], [-0.0, 2.5109, 10.846057], [2.174502, 1.255449, 14.156434], [2.174502, 1.255449, 8.742915], [-0.0, 2.5109, 16.259576], [0.0, 0.0, 7.0], [0.0, 0.0, 18.002492], [-2.174503, 3.766349, 12.501246], [-2.174503, 6.277249, 10.846057], [-0.0, 5.021799, 14.156434], [-0.0, 5.021799, 8.742915], [-2.174503, 6.277249, 16.259576], [-2.174503, 3.766349, 7.0], [-2.174503, 3.766349, 18.002492], [4.349006, 0.0, 12.501246], [4.349006, 2.5109, 10.846057], [6.523508, 1.255449, 14.156434], [6.523508, 1.255449, 8.742915], [4.349006, 2.5109, 16.259576], [4.349006, 0.0, 7.0], [4.349006, 0.0, 18.002492], [2.174503, 3.766349, 12.501246], [2.174503, 6.277249, 10.846057], [4.349006, 5.021799, 14.156434], [4.349006, 5.021799, 8.742915], [2.174503, 6.277249, 16.259576], [2.174503, 3.766349, 7.0], [2.174503, 3.766349, 18.002492], [4.659006, 2.680899, 24.749853], [5.280293, 4.474399, 23.090673], [4.659006, 2.680899, 21.431492], [0.931287, 6.985298, 24.749853], [5.901579, 1.2461, 23.090673], [0.931287, 6.985298, 21.431492], [1.552573, 3.756999, 24.749853], [2.17386, 5.550499, 23.090673], [1.552573, 3.756999, 21.431492], [2.17386, 0.5287, 24.749853], [2.795146, 2.3222, 23.090673], [2.17386, 0.5287, 21.431492], [-1.553859, 4.833099, 24.749853], [-0.932573, 6.626599, 23.090673], [-1.553859, 4.833099, 21.431492], [7.765439, 1.604799, 24.749853], [-0.311286, 3.398299, 23.090673], [7.765439, 1.604799, 21.431492], [4.03772, 5.909199, 24.749853], [0.31, 0.17, 23.090673], [4.03772, 5.909199, 21.431492]]}, "relaxed": {"symbols": ["Ge", "Te", "Te", "Bi", "Bi", "Te", "Te", "Ge", "Te", "Te", "Bi", "Bi", "Te", "Te", "Ge", "Te", "Te", "Bi", "Bi", "Te", "Te", "Ge", "Te", "Te", "Bi", "Bi", "Te", "Te", "Se", "Mo", "Se", "Se", "Mo", "Se", "Se", "Mo", "Se", "Se", "Mo", "Se", "Se", "Mo", "Se", "Se", "Mo", "Se", "Se", "Mo", "Se"], "cell": [[8.698012, 0.0, 0.0], [-4.349005, 7.532699, 0.0], [0.0, 0.0, 31.902968]], "positions": [[4.7e-05, 0.000388, 12.493565], [-0.000116, 2.511195, 10.835854], [2.172977, 1.254187, 14.148722], [2.17441, 1.255426, 8.731499], [-0.001239, 2.508307, 16.248787], [-5.5e-05, -9e-06, 7.0], [0.001887, 0.002497, 17.990091], [6.523553, 3.766239, 12.491924], [-2.174127, 6.277064, 10.836066], [0.00038, 5.022753, 14.149708], [4.9e-05, 5.021859, 8.731925], [-2.174947, 6.278875, 16.250191], [6.523451, 3.766232, 7.000008], [6.519372, 3.760831, 17.986687], [4.348628, -0.000632, 12.492229], [4.349093, 2.511022, 10.836282], [6.525606, 1.255096, 14.149066], [6.523606, 1.255448, 8.731706], [4.349298, 2.511452, 16.247318], [4.348968, 0.000203, 7.000026], [4.342713, 0.003523, 17.984656], [2.174678, 3.766757, 12.492504], [2.174163, 6.277045, 10.835701], [4.347978, 5.022542, 14.148895], [4.348886, 5.021845, 8.73164], [2.175785, 6.277568, 16.248416], [2.174606, 3.766332, 7.000056], [2.183156, 3.765939, 17.97762], [4.659689, 2.68088, 24.897889], [5.280393, 4.473914, 23.23121], [4.658453, 2.68047, 21.559156], [0.932006, 6.986182, 24.901382], [5.902053, 1.246615, 23.231747], [0.937233, 6.981052, 21.572147], [1.552481, 3.755866, 24.902968], [2.175795, 5.549693, 23.238798], [1.5464, 3.757293, 21.580774], [2.172604, 0.528675, 24.898761], [2.795403, 2.320801, 23.233245], [2.173617, 0.529841, 21.559206], [-1.555326, 4.834594, 24.900043], [-0.931991, 6.628987, 23.234162], [-1.550645, 4.837838, 21.569008], [7.76498, 1.603459, 24.898603], [-0.31415, 3.398331, 23.237719], [7.764106, 1.607753, 21.561208], [4.039716, 5.909033, 24.899711], [0.30969, 0.169611, 23.22915], [4.036854, 5.904891, 21.562785]]}}, "notes_on_the_results": {"warnings": ["One barrier is too near zero for this method to settle the type of alignment."]}, "run_times": ["HSE06 bands of a free sheet in our DFT code, on 12×12 k-points (7 atoms): 44 s on 16 vCPUs (Intel Xeon).", "HSE06 bands of a free sheet with spin–orbit coupling in our DFT code, on 12×12 k-points (7 atoms): 2,138 s on 16 vCPUs (Intel Xeon).", "r²SCAN bands of a free sheet with spin–orbit coupling in our DFT code, on 24×24 k-points (7 atoms): 29 s on 16 vCPUs (Intel Xeon).", "single point in r²SCAN+rVV10, in our DFT code, 3 runs (21 to 49 atoms): 37 to 96 s each on 8 vCPUs (AMD EPYC, Intel Xeon)."]}